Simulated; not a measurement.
{"step": "AlHF2* → AlHF* + F*", "face": "Pt(111)", "about": "Part of a network of reactions for the thermal atomic layer deposition of Pt on itself. The slab was cut from the crystal at rev-vdW-DF2's lattice (a = 3.954 Å), and is 6.8 Å thick, with its lowest 50% of atoms held. In rev-vdW-DF2's tests of this slab with Cl, CO and an adatom, a finer k-mesh than the energies' moved an energy of adsorption by up to 0.02 eV (1.5%), a wider cell (where the site was the same) by 0.03 eV (1.7%), and more held layers by 0.04 eV (2.7%), where the percentages are of those energies' mean size.", "method": "Plane-wave PAW DFT in our DFT code. rev-vdW-DF2 made the structures and vibrations, from starts that learned potentials proposed, and r²SCAN+rVV10, optB88-vdW and RPBE are single points on those structures. optB88-vdW is close kin to rev-vdW-DF2, so their agreement shows little, and RPBE has no dispersion, so it binds large fragments too weakly. A star marks what is adsorbed. Each fragment is alone in its cell on a clean face, where a film that grows is crowded and rough. Energies are electronic, with no zero-point energy unless they say so. The slab is Pt76, with its lowest 38 atoms held, in a cell of 1.29 nm² by 22.5 Å, with a dipole correction. Its k-mesh is 2×2 shifted for structures and 3×3 shifted for energies, which are extrapolated from a Gaussian smearing of 0.2 eV. Each energy had a search for lower electronic states. rev-vdW-DF2's also tested for a magnet, and the other methods have spin only where it found one. Wavenumbers are with the slab held still, so by the reduced mass the stretch of a bond to one of its atoms is too low, by up to about half where that atom is much the lighter. Reactants and products are each at their lowest found, and apart, from runs that aren't among those timed here. Free molecules and solids were relaxed in rev-vdW-DF2 too, in cells and meshes of their own, and each method has one cutoff for them and the slab. Atoms count as bonded within 1.22 times the sum of their covalent radii plus 0.1 Å, and hollows of different stacking aren't told apart.", "search": "The learned potential PET-MAD began 18 scans and 40 guesses with the bonds half made, and refined the lowest, which it also tried at 24 other places. Another learned potential climbed from 32 copies of the lowest tops. DFT tried 1 of the lowest paths, and a lower one may exist. Moves between sites and conformers are taken to be faster than the step. One calculator jumped between all these structures, which is the likely cause of any warning on its trajectory's energy.", "known_errors": ["Against 15 barriers of small molecules on Ru, Rh, Ir and NiAl, derived from measurements (three are those of functionals that match molecular beams, one of them RPBE), the mean absolute error was 0.41 eV (46% of the mean size) in rev-vdW-DF2, 0.50 (55%) in r²SCAN+rVV10, 0.35 (39%) in optB88-vdW and 0.16 (18%) in RPBE. On average rev-vdW-DF2 put the 7 from the gas 0.56 eV (77%) too low, the 5 splittings on the surface 0.29 eV (31%) too low and the 3 recombinations 0.28 eV (22%) too high. In rev-vdW-DF2, 29 differences between them of over 0.2 eV (0.87 on average) were 58% off, and 86% had the right sign. So rev-vdW-DF2 missed our pass mark (0.2 eV and 25%, with differences under 50% off and 85% right in sign). RPBE met it. Trends between faces are barely tested. No measured case had a halogen, a precursor or a large ligand, or was on Mo or a silicide.", "In all 26 whole reactions that were checked against tabulated enthalpies (of metal halides, carbonyls and RuO₄), all four methods put the way from the gaseous precursor to the film too far uphill, by a mean 1.6 to 1.9 eV a molecule (47% to 57% of the mean size). Their spread doesn't show this error, and how it's shared among the steps is unknown.", "A random 162 steps were searched again on PET-MAD alone, about three times as hard and from another seed. In rev-vdW-DF2 its top was over 0.1 eV lower (about 14% of a typical barrier) in 24, and that much higher in 11. Only 10 of the lower ones were converged saddles that lead to the products, and those were at most 0.5 eV lower.", "As a test of the program alone, VASP made r²SCAN+rVV10 single points on the same structures for 1099 steps of smaller fragments without spin. Its barriers differed from our DFT code's by a mean 0.004 eV (0.6% of their mean size), and by at most 0.03."], "outcome": "In DFT a rough band between a minimum of the reactants and one of the products showed no saddle above both, so the top is the highest minimum on it.", "top_above_the_reactants_eV": {"rev-vdW-DF2": 1.22, "r²SCAN+rVV10": 1.24, "optB88-vdW": 1.27, "RPBE": 1.21, "range": "0.06 eV, 5% of their mean size (0.05 eV without RPBE)"}, "top_above_the_free_molecule_eV": {"rev-vdW-DF2": 0.31, "r²SCAN+rVV10": -0.02, "optB88-vdW": 0.3, "RPBE": 0.96, "range": "0.98 eV, 247% of their mean size (0.33 eV without RPBE)", "signs": "too near zero to tell"}, "reaction_energy_eV": {"rev-vdW-DF2": 1.2, "r²SCAN+rVV10": 1.22, "optB88-vdW": 1.26, "RPBE": 1.15, "range": "0.11 eV, 9% of their mean size (0.06 eV without RPBE)", "signs": "agree"}, "rates": {"about": "By transition-state theory, at kT/h over the highest in free energy of the top and the two sides, with no tunnelling, diffusion or count of equivalent paths. Where two fragments meet, a constant is per site, and is to be multiplied by both coverages. The adsorbate's atoms vibrate harmonically on a rigid slab, with imaginary modes and those under 50 cm⁻¹ raised to that, which understates the entropy of what is loosely bound.", "°C": [200, 300, 400], "forward": {"rev-vdW-DF2_zero_point_change_to_the_top_eV": -0.02, "rev-vdW-DF2_prefactor_over_the_top_at_300_°C_per_s": "1.7e+13", "log10_rate_constant_per_s": {"rev-vdW-DF2": [0.3, 2.6, 4.3], "r²SCAN+rVV10": [0.1, 2.5, 4.2], "optB88-vdW": [-0.3, 2.2, 3.9], "RPBE": [0.4, 2.7, 4.4], "range": [0.7, 0.5, 0.5], "range_without_RPBE": [0.6, 0.4, 0.4]}}, "backward": {"rev-vdW-DF2_zero_point_change_to_the_top_eV": 0.0, "rev-vdW-DF2_prefactor_over_the_top_at_300_°C_per_s": "1.6e+13", "log10_rate_constant_per_s": {"rev-vdW-DF2": [13.0, 13.1, 13.1], "r²SCAN+rVV10": [12.9, 13.1, 13.1], "optB88-vdW": [13.0, 13.1, 13.1], "RPBE": [12.5, 12.7, 12.8], "range": [0.5, 0.4, 0.3], "range_without_RPBE": [0.1, 0.0, 0.0]}}, "from_the_gas": {"about": "Of an ideal gas that is trapped at every collision, and then either leaves or takes this step, on 15 sites a nm².", "collisions_per_site_and_s_at_10_Pa": [9900.0, 9000.0, 8300.0], "log10_chance_per_collision": {"rev-vdW-DF2": [-6.3, -5.5, -4.9], "r²SCAN+rVV10": [-2.8, -2.6, -2.4], "optB88-vdW": [-6.3, -5.5, -4.9], "RPBE": [-13.3, -11.2, -9.8], "range": [10.5, 8.6, 7.4], "range_without_RPBE": [3.5, 2.9, 2.5]}}}, "in_rev-vdW-DF2": {"apart": {"AlHF2*": "Al to 3 Pt", "AlHF*": "Al to 3 Pt", "F*": "F to 1 Pt"}, "along_the_path": {"before": {"eV_against_the_top_on_the_structures_mesh": -1.23, "parting_Al1–F3_Å": 1.71, "bonded": "Al to 3 Pt"}, "top": {"eV_against_the_top_on_the_structures_mesh": 0.0, "parting_Al1–F3_Å": 3.31, "bonded": "Al to 3 Pt; F to 1 Pt"}, "after": {"eV_against_the_top_on_the_structures_mesh": 0.0, "parting_Al1–F3_Å": 3.31, "bonded": "Al to 3 Pt; F to 1 Pt"}}, "at_the_top": {"bonds_to_the_slab_Å": {"Al1–Pt(s)": [2.52, 2.56, 2.96], "F3–Pt(s)": [1.98]}, "own_bonds_Å": {"Al1–F2": 1.68, "Al1–H4": 1.59}, "bader_charge_e": 0.21, "bader_charges_e": {"Al1": 2.25, "F2": -0.84, "F3": -0.56, "H4": -0.64}, "work_function_eV": {"clean": 5.95, "with_it": 6.41}, "d_band_centre_of_the_bonded_atoms_when_clean_eV": -2.18, "largest_move_of_a_slab_atom_Å": 0.09, "wavenumbers_cm-1": "34 59 85 98 103 126 260 376 467 574 740 1857", "structure_Å": "Al1 0.00 0.00 2.14; F2 1.57 -0.17 2.71; F3 1.61 2.88 2.04; H4 -1.15 0.07 3.23; Pt(s) -0.25 -1.50 0.09; Pt(s) -0.58 1.28 0.05; Pt(s) 2.03 0.15 -0.01; Pt(s) 1.68 2.96 0.06"}}, "notes": ["No barrier was sought between the gas and its adsorbed state."], "run_times": ["a search for a fragment's poses with the learned potential PET-MAD (80 atoms): 662 s on 16 vCPUs (AMD EPYC).", "a search for a step's saddles with the learned potential PET-MAD (80 atoms): 1,182 s on 16 vCPUs (Intel Xeon).", "rev-vdW-DF2 search for a saddle and its ends in our DFT code, with the learned potential PET-MAD choosing the steps, 2 runs (80 atoms): 448 to 2,825 s each on 16 vCPUs (AMD EPYC, Intel Xeon).", "rev-vdW-DF2 relaxation of a slab in our DFT code (76 atoms): 85 s on 16 vCPUs (Intel Xeon).", "rev-vdW-DF2 single point on a slab in our DFT code, with a search for lower electronic states, 3 runs (76 to 80 atoms): 46 to 482 s each on 16 vCPUs (AMD EPYC, Intel Xeon).", "r²SCAN+rVV10 single point on a slab in our DFT code, with a search for lower electronic states, 2 runs (76 to 80 atoms): 208 to 557 s each on 16 vCPUs (AMD EPYC, Intel Xeon).", "optB88-vdW single point on a slab in our DFT code, with a search for lower electronic states, 2 runs (76 to 80 atoms): 71 to 92 s each on 16 vCPUs (AMD EPYC, Intel Xeon).", "RPBE single point on a slab in our DFT code, with a search for lower electronic states, 2 runs (76 to 80 atoms): 51 to 78 s each on 16 vCPUs (AMD EPYC).", "searches for saddles and their ends with a learned potential, and not DFT (80 atoms): 17 s on one shared H100.", "rev-vdW-DF2 force constants of an adsorbate by finite differences in our DFT code (80 atoms): 1,346 s on 16 vCPUs (Intel Xeon)."]}